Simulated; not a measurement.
{"property": "XPS core-level shifts at a defect", "host": "rutile SnO₂", "formula": "SnO2", "space_group": "P4_2/mnm", "defect": "F on a site of O next to Zn on a site of Sn", "symbol": "F_O–Zn_Sn(-1)", "charge": -1, "series": ["Core-level shifts of Zn in rutile SnO₂", "Core-level shifts of F in rutile SnO₂", "Core-level shifts of the host's atoms around a guest on a site of O next to Zn on a site of Sn in rutile SnO₂"], "method": "Every value is calculated by DFT, and not measured, in the plane-wave PAW program VASP 6.6.1. The cell has 120 sites, on a lattice from r²SCAN in our DFT code, with one mean-value k-point, a cutoff of 410 eV, a finer grid for the density than usual and the PAW files F, O, Sn_d and Zn. The start is the lowest state of this charge in an earlier search of many sites, shapes and spins, in r²SCAN and HSE06. Its relaxation is in the meta-GGA r²SCAN, as a closed shell. That state's bonds, charges and core levels are used to choose at most three atoms, within 5.5 Å of the defect. On that structure, r²SCAN, the screened hybrid HSE06 and the GGA PBEsol give each one's binding energy as the difference of two total energies (ΔSCF), without and with a whole core hole. Its electron leaves the cell, the valence electrons relax, and the atoms and the other core electrons are held. The hole has no spin, and there is no spin–orbit coupling. Such an energy holds a constant of the PAW file, so only its shift is given, from a reference in the same supercell. Our own code aligns each cell with the perfect one by its far atoms' core levels, and takes out the potential of a charged defect's images, as Kumagai and Oba's point charges (Phys. Rev. B 89, 195205) in the crystal's calculated static permittivity. Bader charges are from critic2, with the smooth valence density summed in the whole density's basins, so they can differ from all-electron ones. The warm-ups start from neutral atoms' density, which in a charged cell draws a harmless warning from VASP's mixer (BRMIX).", "definitions": "A positive shift is to a higher binding energy. It's that between two peaks of one sample, with one Fermi level, in the limit of few defects. A defect that moves the Fermi level also moves all the peaks together, which isn't counted. A charged defect's own potential is counted, with no screening by free carriers or by a nearby defect of the other sign. The initial-state part is from the Kohn–Sham core level in the ground state, and the screening part is the rest, which is negative where the electrons screen the hole better than at the reference. The final state is the one that an SCF with a closed shell reached, and there are no satellites, widths or intensities. Few atoms lie beside a dilute defect, so a shift doesn't show that its peak could be seen. A small v is a vacancy.", "lab_check": "This method missed its lab check, whose mark was a mean miss of 25%. On 36 shifts of a host's atom with one or two known bonds changed, r²SCAN's mean miss was 0.63 eV, or 56% of the measured shifts' mean size (59% in HSE06 and 52% in PBEsol). Of the 34 that were measured at 0.3 eV or more, it gave 33 the right sign and 1 almost no shift, but it gave the smaller shift of Si–H in silicon the wrong sign. All are lines of O, C, Si, Ge or As, so no metal's line was checked, and none was measured at a lone defect in a bulk crystal. They are of the same bond at a surface, at an interface or in a film, where its strain, screening and charge differ. Our shift was too large in 13 of the 14 where our defect was charged (mostly O–H), and too small in 15 of the 22 where it was neutral. On 6 shifts between two forms of a guest, mostly in heavily doped or implanted samples, r²SCAN's mean miss was 2.55 eV (89%), with every sign right. Most of that miss is from two shifts in SiO₂ between forms of opposite charge, which it made about 2.5 times too large.", "known_error": "In our tests in r²SCAN, a cell about twice as large moved 35 shifts at 16 charged defects by a mean 0.02 eV (1.5% of their mean size) and at most 0.08, and 12 shifts at 6 neutral ones by a mean 0.04 eV (6%) and at most 0.15, at a deep defect in silicon. A cutoff of 600 eV with harder PAW files for the light elements moved 20 shifts by a mean 0.01 eV (0.7%). Like atoms' core levels in the perfect cells differ by up to 0.04 eV, and mostly by under 0.01, so a shift of under 0.1 eV means little. Searching 61 defects again, with three times the random moves, found a lower state at 7 of their 183 stable charges (4%).", "lines": [{"line": "Zn 2p", "atom": "Zn1", "which": "the defect's own Zn", "neighbours_in_r²SCAN": "5 O at 1.99 to 2.11 Å and 1 F at 2.37 Å", "Bader_charge_in_r²SCAN_e": 1.42, "against": "the line of Zn_Sn(-2) in the same crystal", "shift_eV": {"r²SCAN": 0.7, "HSE06": 0.72, "PBEsol": 0.67}, "agreement_between_methods": "The three methods agree on the sign. They span 0.05 eV, or 7% of their mean size.", "parts_in_r²SCAN_eV": {"initial_state": 0.71, "screening": -0.01}, "alignment_and_images_included_in_r²SCAN_eV": 0.31, "reference_sites_in_r²SCAN": [{"neighbours": "6 O at 2.08 to 2.11 Å", "Bader_charge_e": 1.43}]}, {"line": "F 1s", "atom": "F2", "which": "the defect's own F", "neighbours_in_r²SCAN": "2 Sn at 2.10 to 2.13 Å, 1 Zn at 2.37 Å and 1 O at 2.67 Å", "Bader_charge_in_r²SCAN_e": -0.78, "against": "the line of F_O(+1) in the same crystal", "shift_eV": {"r²SCAN": -1.3, "HSE06": -1.3, "PBEsol": -1.22}, "agreement_between_methods": "The three methods agree on the sign. They span 0.08 eV, or 6% of their mean size.", "parts_in_r²SCAN_eV": {"initial_state": -1.39, "screening": 0.09}, "alignment_and_images_included_in_r²SCAN_eV": -0.78, "reference_sites_in_r²SCAN": [{"neighbours": "3 Sn at 2.20 to 2.21 Å and 1 O at 2.60 Å", "Bader_charge_e": -0.79}]}, {"line": "Sn 3d", "atom": "Sn9", "which": "the Sn whose bonds the defect changes most, or one of several such, which is on or near a site of its own, 2.1 Å from the nearest part of the defect", "neighbours_in_r²SCAN": "5 O at 1.99 to 2.09 Å and 1 F at 2.13 Å", "Bader_charge_in_r²SCAN_e": 2.59, "against": "the line of Sn in the perfect crystal", "shift_eV": {"r²SCAN": -0.12, "HSE06": -0.12, "PBEsol": -0.14}, "agreement_between_methods": "The three methods agree on the sign. They span 0.02 eV, or 16% of their mean size.", "parts_in_r²SCAN_eV": {"initial_state": -0.15, "screening": 0.03}, "alignment_and_images_included_in_r²SCAN_eV": -0.46, "reference_sites_in_r²SCAN": [{"neighbours": "6 O at 2.06 to 2.07 Å", "Bader_charge_e": 2.58}]}], "structure_in_r²SCAN": {"shape": "One Zn lies on a 6-fold site of Sn, with 5 O at 1.99 to 2.11 Å and 1 F at 2.37 Å. One F lies on a 3-fold site of O, with 2 Sn at 2.10 to 2.13 Å, 1 Zn at 2.37 Å and 1 O at 2.67 Å. Those two atoms are 2.37 Å apart.", "largest_force_eV_per_Å": 0.03, "triplet_above_the_closed_shell_at_this_structure_and_k_point_eV": 2.55, "nearest_and_most_shifted_atoms": {"columns": "atom, x, y and z (Å from the defect's middle), Bader charge (e), and initial-state shift (eV; F 1s, O 1s, Sn 3d and Zn 2p) from its own site in the perfect crystal, or for one of the defect's own atoms from its reference", "rows": ["Zn1 -0.542 0.543 0.900 +1.42 +0.71", "F2 0.542 -0.543 -0.900 -0.78 -1.39", "O3 -1.389 1.395 2.492 -1.29 -1.12", "O4 -1.342 1.344 -0.814 -1.27 -0.79", "O5 -1.864 -1.035 0.795 -1.26 -0.98", "O6 1.033 1.872 0.796 -1.26 -0.98", "Sn7 2.023 -2.028 -0.792 +2.60 +0.01", "O8 0.492 -0.494 2.424 -1.28 -1.18", "Sn9 -0.508 0.510 -2.418 +2.59 -0.15", "O10 2.877 -1.035 -2.376 -1.29 -0.12", "O11 1.029 -2.880 -2.375 -1.29 -0.14", "O12 -1.857 -1.028 -2.392 -1.29 -0.23", "O13 1.033 1.857 -2.392 -1.29 -0.22", "O14 2.868 -1.031 0.779 -1.29 -0.20", "O15 1.028 -2.874 0.780 -1.29 -0.19", "O16 0.477 -0.476 -3.969 -1.29 -0.22", "Sn17 -0.424 0.423 3.966 +2.58 -0.70", "Sn18 -2.792 2.801 2.421 +2.58 -0.47", "Sn19 1.917 2.768 2.386 +2.57 -0.44"]}, "references": {"F_O(+1)": "One F lies on a 3-fold site of O, with 3 Sn at 2.20 to 2.21 Å and 1 O at 2.60 Å.", "Zn_Sn(-2)": "One Zn lies on a 6-fold site of Sn, with 6 O at 2.08 to 2.11 Å."}, "primitive_cell_Å": ["0.0000 0.0000 3.2007", "4.7596 0.0000 0.0000", "0.0000 4.7596 0.0000"], "supercell_matrix": [[-2, 2, -1], [2, -1, -2], [-2, -2, 1]], "nearest_image_Å": 12.4}, "run_times": ["r²SCAN relaxation in VASP, with core levels and a triplet's single point, 3 runs (120 atoms): 471 to 681 s each on 16 vCPUs (AMD EPYC).", "r²SCAN relaxation of the perfect cell in VASP, with core levels (120 atoms): 289 s on 16 vCPUs (AMD EPYC).", "r²SCAN single point in VASP, and its Bader charges in critic2, 4 runs (120 atoms): 296 to 396 s each on 16 vCPUs (AMD EPYC, Intel Xeon).", "r²SCAN single points without a core hole and with each, in VASP, from a semilocal warm-up, 5 runs (120 atoms): 353 to 844 s each on 16 vCPUs (AMD EPYC).", "HSE06 single point without a core hole, in VASP, from a semilocal warm-up, 4 runs (120 atoms): 719 to 998 s each on 16 vCPUs (AMD EPYC, Intel Xeon).", "HSE06 single point with a core hole, in VASP, from a semilocal warm-up, 7 runs (120 atoms): 551 to 1,125 s each on 16 vCPUs (AMD EPYC, Intel Xeon).", "PBEsol single points without a core hole and with each, in VASP, from a semilocal warm-up, 5 runs (120 atoms): 187 to 462 s each on 16 vCPUs (AMD EPYC, Intel Xeon).", "PBEsol single point without a core hole, in VASP, from a semilocal warm-up (120 atoms): 115 s on 16 vCPUs (AMD EPYC)."]}